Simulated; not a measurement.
{"formula": "Dy2O3", "space_group": "C2/m", "property": "point defect", "of": {"defect": "O vacancy", "site": ["O", "4i", 0.0287, 0, 0.6564]}, "method": {"name": "DD-RSH-CAM supercell at one k-point, with the atoms held where r²SCAN left them after a search in PBEsol, and corrected for its size", "program": "VASP 6.6.1, with our DFT code for the band gap and the permittivities, and pydefect 0.10.1 for the correction", "known_error": "Seven anion vacancies' levels were 0.2 eV from measured ones on average."}, "notes": ["VASP then ran DD-RSH-CAM on five of the defect's structures and on the perfect cell, with the atoms held. Those are the states that were stable in r²SCAN or might become so, and the hybrid hasn't tested any other charge. The valence-band top is the perfect cell's highest level, moved by r²SCAN's step from its k-point to the true top, and the gap of 6.8 eV is DD-RSH-CAM's by our DFT code. The 4f electrons of Dy are held in the core, so any band edge, level or trapping that they would bring is left out. DD-RSH-CAM's share of exact exchange falls from 100% at short range to 24% at long range, which is the inverse of the crystal's electronic permittivity, and is half way between at 0.3 Å.", "The remaining notes are on the crystal's structure and ground state.", "Dy is calculated as trivalent, with its 4f electrons held in the core, so their moment and levels are left out. Its PAW file is pslibrary's, regenerated with an added f projector that was set by agreement with VASP.", "The gap in r²SCAN is usually too narrow, but the 4f levels that are left out, above all Pr's and Tb's, can really lie inside a wide gap, and make the real one narrower still."], "caution": "Some of these results are doubtful; see the notes after them.", "structure": {"cell": {"a": 13.91, "b": 3.486, "c": 8.596, "beta": 100.07}, "sites": [["Dy", "4i", 0.135, 0, 0.487], ["Dy", "4i", 0.1907, 0, 0.1373], ["Dy", "4i", 0.4669, 0, 0.1869], ["O", "2a", 0, 0, 0], ["O", "4i", 0.0287, 0, 0.6564], ["O", "4i", 0.2941, 0, 0.3764], ["O", "4i", 0.3251, 0, 0.0299], ["O", "4i", 0.3721, 0, 0.7175]], "relaxed_in": "r²SCAN", "starting_structure": "a calculated one from the Open Quantum Materials Database"}, "values": {"host_band_gap_eV": 6.83, "stable_charges": [2, 1, 0, -1, -2], "transition_levels": [{"charges": "+2/+1", "above_valence_band_eV": 4.63, "below_conduction_band_eV": 2.2}, {"charges": "+1/0", "above_valence_band_eV": 5.06, "below_conduction_band_eV": 1.77}, {"charges": "0/-1", "above_valence_band_eV": 6.01, "below_conduction_band_eV": 0.82}, {"charges": "-1/-2", "above_valence_band_eV": 6.21, "below_conduction_band_eV": 0.62}]}, "ground_state": {"method": "r²SCAN", "program": "our DFT code", "energy_above_hull_meV_per_atom": 27, "magnetic_order_without_4f_moments": "none"}, "notes_on_the_results": {"notes": ["Charges from +2 to −2 were calculated, in a supercell of 75 atoms whose images lie 10.2 Å apart. There, at one mean-value k-point, away from Γ, VASP relaxed 14 defect structures with PBEsol, and then, with r²SCAN, the best at each charge that the defect held. A relaxation stops, often at its first step in the second functional, once it is predicted to gain under 4 meV more in the first or 8 meV in the second, and that gain is counted. One that runs out of steps may have up to 50 meV left. The size correction (after Kumagai and Oba) uses a static permittivity of 18 to 28 by axis. Of three sites it is on the one that is lowest at a charge of +2, by 0.26 and 0.57 eV in PBEsol. Its other charges were started only there, and on another site its levels may differ. Of the five sites that O has, only three were calculated.", "As the Fermi level rises through the gap, the defect's charge goes from +2 to +1, then 0, then −1, then −2. (+2/+1) lies 4.63 eV above the valence-band top and 2.20 eV below the conduction-band bottom. (+1/0) lies 5.06 eV above the valence-band top and 1.77 eV below the conduction-band bottom. (0/−1) lies 6.01 eV above the valence-band top and 0.82 eV below the conduction-band bottom. (−1/−2) lies 6.21 eV above the valence-band top and 0.62 eV below the conduction-band bottom.", "Counting from the valence-band top, the study from r²SCAN's energies, in HSE06's gap of 5.6 eV, has (+2/+1) at 3.67 eV; (+1/0) at 4.33 eV; (0/−1) at 5.11 eV; (−1/−2) at 5.37 eV. That puts (+2/+1) 1.89 eV, (+1/0) 1.23 eV, (0/−1) 0.45 eV and (−1/−2) 0.19 eV below HSE06's conduction-band bottom.", "At a charge of +2, its 4 nearest Dy (at first 2.20 to 2.39 Å away) move about 0.15 Å outwards, and its nearest O (at first 2.67 Å away) moves about 0.35 Å inwards. At a charge of +1, with one unpaired electron and 82% of the atoms' spin on four Dy, its 4 nearest Dy (at first 2.20 to 2.39 Å away) move about 0.05 Å outwards, and its nearest O (at first 2.67 Å away) moves about 0.2 Å inwards. At a charge of 0, its 4 nearest Dy (at first 2.20 to 2.39 Å away) move about 0.05 Å outwards, and its nearest O (at first 2.67 Å away) moves about 0.05 Å inwards. At a charge of −1, with one unpaired electron and 53% of the atoms' spin on three Dy, its 4 nearest Dy (at first 2.20 to 2.39 Å away) move about 0.05 Å inwards, and its nearest O (at first 2.67 Å away) moves by under 0.05 Å on average. At a charge of −2, its 4 nearest Dy (at first 2.20 to 2.39 Å away) move about 0.05 Å inwards, and its nearest O (at first 2.67 Å away) moves by under 0.05 Å on average.", "The charge −1 is stable by only 0.10 eV, which is within this method's error, so it may not be stable at all. In our tests on nine oxides of Zn, Cd or main-group metals, DD-RSH-CAM's gap was always wider than the measured one, by 0.7 eV on average. So this gap may be too wide, and levels may lie nearer one edge or both than is given.", "The remaining notes are on the crystal's structure and ground state.", "The crystal lies 27 meV per atom above another structure of this formula, one from the Materials Project in space group Ia-3."]}, "run_times": {"this_property": ["Our DFT code, r²SCAN DFPT permittivity and Born charges with their ground state (15 atoms, 60 k-points, 80-point k-mesh for the field's response in a reduced basis, 192-point k-mesh for the sum of the electric susceptibility): 1.7 min on 16 vCPUs (AMD EPYC).", "Our DFT code, RPA@r²SCAN dielectric matrix at one q-point with its ground state (15 atoms, 3 k-points, 856 empty bands, 150 eV screening cutoff): 15 s on 16 vCPUs (AMD EPYC).", "Our DFT code, DD-RSH-CAM single point (15 atoms, 36 k-points): 59 s on 16 vCPUs (AMD EPYC).", "Our DFT code, DD-RSH-CAM's screened stand-in single point with band energies (15 atoms, 36 k-points, bands at 4 k-points): 1.8 min on 16 vCPUs (AMD EPYC).", "Our DFT code, r²SCAN single point (15 atoms, 60 k-points): 9 s on 4 vCPUs (AMD EPYC).", "Our DFT code, HSE06 single point with band energies (15 atoms, 36 k-points, bands at 4 k-points): 94 s on 16 vCPUs (AMD EPYC).", "Our DFT code, r²SCAN single point with band energies (15 atoms, 108 k-points, bands at 4 k-points): 11 s on 4 vCPUs (AMD EPYC).", "Our DFT code, r²SCAN DFPT Γ-point phonons, permittivity and Born charges with their ground state (15 atoms, 60 k-points, 80-point k-mesh for the field's response in a reduced basis, 192-point k-mesh for the sum of the electric susceptibility): 12 min on 16 vCPUs (Intel Xeon).", "pydefect, finite-size charge corrections, 20 runs: 2 to 4 s each on 4 vCPUs (AMD EPYC), summing to 47 s.", "Its runs, timed or not, include those on the perfect crystal, and the semilocal search for the defect's structures."]}}